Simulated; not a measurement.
{"formula": "GaHfTa2N2", "space_group": "P6_3/mmc", "property": "electric field gradients and quadrupole couplings", "method": {"name": "r²SCAN", "program": "dft", "known_error": "In our tests on 74 crystals, 83 quadrupole couplings of various elements lay typically 10% from the measured ones, and within 25% four times in five, though small ones can be far off."}, "notes": ["The gradients are for atoms at rest. Vzz is the tensor's principal value of largest size. A coupling is the size of eQVzz/h, for the isotope's tabulated quadrupole moment Q (Stone, IAEA, INDC(NDS)-0833, 2021).", "Spin–orbit coupling is left out, which can move the gradients at and beside Hf and Ta. In our tests it moved some heavy elements' by next to nothing, and Bi's in Bi₂Se₃ by over half."], "caution": "Some of these results are doubtful; see the notes after them.", "values": {"sites": {"Ga": {"Vzz_1e21_V_per_m2": -13.7, "asymmetry": 0.0, "Vzz_axis": "along c", "isotope": "69Ga", "quadrupole_coupling_size_MHz": 56.6, "highest_NQR_line_MHz": 28.3}, "Hf": {"Vzz_1e21_V_per_m2": -1.02, "asymmetry": 0.0, "isotope": "177Hf", "quadrupole_coupling_size_MHz": 83.0, "highest_NQR_line_MHz": 17.8}, "Ta": {"Vzz_1e21_V_per_m2": 6.98, "asymmetry": 0.0, "isotope": "181Ta", "quadrupole_coupling_size_MHz": 535, "highest_NQR_line_MHz": 115}, "N": {"Vzz_1e21_V_per_m2": -0.12, "asymmetry": 0.0, "isotope": "14N", "quadrupole_coupling_size_MHz": 0.059, "highest_NQR_line_MHz": 0.044}}}, "structure": {"cell": {"a": 3.081, "c": 19.124}, "sites": [["Ga", "2b", 0, 0, 0.25], ["Hf", "2a", 0, 0, 0], ["Ta", "4f", "1/3", "2/3", 0.1365], ["N", "4f", "1/3", "2/3", 0.5684]], "relaxed_in": "r²SCAN", "starting_structure": "a calculated one, made by putting other elements into a structure from the Materials Project or the Crystallography Open Database and relaxing it with the learned potential PET-OMat"}, "ground_state": {"method": "r²SCAN", "program": "dft", "energy_above_hull_meV_per_atom": 120, "magnetic_order": "none"}, "notes_on_the_results": {"notes": ["By Löwdin's projections, Ga's p orbital along the axis of Vzz holds 1.02 electrons, and the two across it 0.65 each on average. These counts move charge from anions to cations, so they compare only between sites with like neighbours, and to about 0.03 electron. In our tests such counts followed large changes of a gradient, but not always those of about 10%.", "At Hf, Ta and N, a coarser mesh of k-points may change the gradient by up to a quarter, or by 0.04 × 10²¹ V/m² where it is small."]}, "run_times": {"this_property": ["r²SCAN single point with electric field gradients (12 atoms, 1,764 k-points): 13 s on 16 vCPUs (Intel Xeon).", "r²SCAN single point with electric field gradients (12 atoms, 768 k-points): 26 s on 4 vCPUs (Intel Xeon).", "r²SCAN single point (12 atoms, 768 k-points): 41 s on 4 vCPUs (Intel Xeon).", "Together these used 7.9 vCPU-minutes."]}}